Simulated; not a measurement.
{"formula": "Ti2Pd2SnGe", "space_group": "Pm", "property": "effective masses", "method": {"name": "r²SCAN without spin–orbit coupling or phonons, as the bare bands' conductivity masses, averaged over each edge's carriers at 300 K", "program": "The DFT code and BoltzTraP2 26.3.1", "known_error": "In our tests against HSE06 with spin–orbit coupling, r²SCAN's mean masses were 8% off for the electrons of 12 semiconductors and 13% off for the holes of nine, which were mostly too light."}, "notes": ["A carrier's mass is the harmonic mean over directions.", "The distance to the next band is the least at one k-point, among the states within 0.1 eV of the edge.", "Spin–orbit coupling on its heavy atoms can change the masses markedly.", "Coordinates of k are in the reciprocal axes of the conventional cell.", "The remaining notes are on the crystal's structure and ground state.", "In an intermetallic compound, boride, carbide or silicide of a transition metal, the gap in r²SCAN can be too wide as well as too narrow."], "caution": "Some of these results are doubtful; see the notes after them.", "values": {"electron_mass_mₑ": 1.1, "electron_masses_by_direction_mₑ": {"along b": 1.1, "at 6° from [101]": 1.1, "at 6° from [10−1]": 1.1}, "electron_density_of_states_mass_mₑ": 2.5, "effective_density_of_conduction_states_at_300_K_per_cm3": 9.6e+19, "conduction_bottom_at": "Γ", "distance_to_the_next_conduction_band_eV": 0.0, "hole_mass_mₑ": 1.2, "hole_masses_by_direction_mₑ": {"along b": 1.1, "at 7° from the normal to the bc plane": 1.2, "at 7° from c": 1.4}, "hole_density_of_states_mass_mₑ": 3.6, "effective_density_of_valence_states_at_300_K_per_cm3": 1.7e+20, "valence_top_at": "Γ", "distance_to_the_next_valence_band_eV": 0.0}, "structure": {"cell": {"a": 10.472, "b": 4.273, "c": 10.484, "beta": 109.5}, "sites": [["Ti", "1a", 0, 0, 0], ["Ti", "1a", 0.2423, 0, 0.7519], ["Ti", "1a", 0.4917, 0, 0.4865], ["Ti", "1a", 0.7481, 0, 0.2466], ["Ti", "1b", 0.1191, 0.5, 0.3636], ["Ti", "1b", 0.368, 0.5, 0.1218], ["Ti", "1b", 0.627, 0.5, 0.877], ["Ti", "1b", 0.8674, 0.5, 0.6207], ["Pd", "1a", 0.2411, 0, 0.9985], ["Pd", "1a", 0.4961, 0, 0.7466], ["Pd", "1a", 0.7373, 0, 0.4885], ["Pd", "1a", 0.9967, 0, 0.2406], ["Pd", "1b", 0.1187, 0.5, 0.6292], ["Pd", "1b", 0.3677, 0.5, 0.3621], ["Pd", "1b", 0.6287, 0.5, 0.1292], ["Pd", "1b", 0.8792, 0.5, 0.8793], ["Sn", "1a", 0.4962, 0, 0.9986], ["Sn", "1a", 0.7473, 0, 0.7461], ["Sn", "1a", 0.9949, 0, 0.495], ["Sn", "1b", 0.3686, 0.5, 0.6185], ["Ge", "1a", 0.2448, 0, 0.2452], ["Ge", "1b", 0.1217, 0.5, 0.8743], ["Ge", "1b", 0.6186, 0.5, 0.3699], ["Ge", "1b", 0.8725, 0.5, 0.1224]], "relaxed_in": "r²SCAN", "starting_structure": "a calculated one from the Open Quantum Materials Database"}, "ground_state": {"method": "r²SCAN", "program": "dft", "energy_above_hull_meV_per_atom": 47, "magnetic_order": "none"}, "notes_on_the_results": {"notes": ["With spin–orbit coupling the conduction bottom is at a point near k = (0.04, 0.5, −0.04), so the electrons' masses may differ from these."]}, "run_times": {"this_property": ["r²SCAN single point with band energies, 6 runs (24 atoms, 60 k-points): from 39 s (bands at 39 k-points) to 5.5 min (bands at 320 k-points) on 16 vCPUs (Intel Xeon), summing to 21 min.", "BoltzTraP2, band interpolation and Boltzmann transport (24 atoms, 14 bands, 802 irreducible k-points): 24 s on 4 vCPUs (Intel Xeon).", "Together these used 5.5 vCPU-hours."]}}